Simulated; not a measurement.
{"formula": "Y2TiPt4Ga3", "space_group": "P-4m2", "property": "orbital make-up of the electronic states", "method": {"name": "r²SCAN, with Löwdin's projections of the states", "program": "our DFT code", "known_error": "In our tests on 61 crystals, our DFT code and VASP agreed within 0.05 eV on a centre and 1 point on a share nine times in ten, but another choice of orbitals often changes a share by 10 to 60% of itself, and typically moves a centre by 0.1 eV, or by 0.3 for an early metal's d and 0.7 for a metal's p."}, "notes": ["Our DFT code projects the states on free atoms' orbitals, made orthogonal by Löwdin's method, and our own script averages over energy, so counts and shares are approximate.", "A shell's centre is the mean energy of the middle 80% of its filled states, over all its element's atoms, and its marks are the means around their 10% and 90% points. Its count includes its share of the bonds, so a formally empty shell has one too.", "Energies are from the Fermi level, and states are counted down to −12 eV, or −17 for Y 4d, Ti 3d, Ga 4s and Ga 4p. A shell may have gaps between its marks, so its centre is a mean and needn't be a level. Weight in a distant band can pull a mark far out, and the centre too.", "Densities of states are of both spins, and are converged to about 5%, except beside narrow peaks and in dips. Those at the Fermi level are averaged over about 0.1 eV, so beside a steep edge they take in its tail.", "The rest of the states lies in shells that aren't named, such as most elements' outer s, or in no orbital, as between the atoms. Most metals' empty p shells aren't projected on, so their neighbours' counts and shares take in part of that weight.", "The d shell of Y is wide enough to take in part of the neighbours' states, so its weight in the filled states and at the Fermi level can be too high.", "These states are calculated without spin–orbit coupling, which would split Pt 5d."], "caution": "The crystal's structure or ground state is in some doubt; see the notes after the results.", "values": {"filled_shells": {"Y 4d": {"electrons_per_atom": 1.9, "centre_eV": -2.7, "lower_mark_eV": -6.8, "upper_mark_eV": -0.3}, "Ti 3d": {"electrons_per_atom": 2.8, "centre_eV": -2.17, "lower_mark_eV": -5.0, "upper_mark_eV": -0.2}, "Pt 5d": {"electrons_per_atom": 8.9, "centre_eV": -3.97, "lower_mark_eV": -5.5, "upper_mark_eV": -2.4}, "Ga 4s": {"electrons_per_atom": 1.2, "centre_eV": -7.26, "lower_mark_eV": -9.2, "upper_mark_eV": -2.0}, "Ga 4p": {"electrons_per_atom": 2.4, "centre_eV": -3.47, "lower_mark_eV": -6.2, "upper_mark_eV": -0.6}}, "states_at_the_fermi_level_per_eV_per_atom": 0.68, "mean_states_per_eV_per_atom_in_ranges_from_the_fermi_level": {"−1.5 to 0 eV": 0.49, "−0.3 to 0 eV": 0.58, "0 to 0.3 eV": 0.79, "0 to 1.5 eV": 0.61}, "shares_at_the_fermi_level_percent": {"Ti 3d": 28, "Y 4d": 27, "Ga 4p": 19, "Pt 5d": 13, "Ga 4s": 2, "the rest": 11}, "states_at_the_fermi_level_per_eV_per_atom_of_its_element": {"Y 4d": 0.91, "Ti 3d": 1.9, "Pt 5d": 0.22, "Ga 4s": 0.044, "Ga 4p": 0.44}}, "structure": {"cell": {"a": 4.068, "c": 11.109}, "sites": [["Y", "2g", 0, 0.5, 0.2578], ["Ti", "1a", 0, 0, 0], ["Pt", "1c", 0.5, 0.5, 0.5], ["Pt", "1d", 0, 0, 0.5], ["Pt", "2g", 0, 0.5, 0.8562], ["Ga", "1b", 0.5, 0.5, 0], ["Ga", "2g", 0, 0.5, 0.6341]], "relaxed_in": "r²SCAN", "starting_structure": "a calculated one from the Alexandria database"}, "ground_state": {"method": "r²SCAN", "program": "our DFT code", "energy_above_hull_meV_per_atom": 54, "magnetic_order": "ferromagnetic", "kind_of_order_is_decided_in_this_method": false}, "notes_on_the_results": {"notes": ["Within 1.5 eV of the Fermi level the density of states, per eV and atom and averaged over about 0.1 eV, is highest (0.82) at +1.35 eV. Within 1.5 eV of the Fermi level it is lowest (0.43) at −1.35 eV.", "The remaining notes are on the crystal's structure and ground state.", "The magnetic order is undecided, since the lowest states are too close to rank with confidence. DFT often gives a metal weak moments that the real one lacks, so this one's may not be real.", "Spin–orbit coupling takes the ground state's largest spin moment from 0.30 to 0.19 μB."]}, "run_times": {"this_property": ["Our DFT code, r²SCAN single point with density of states (10 atoms, 324 k-points, 1,536-point k-mesh for the density of states, spin-polarised): 98 s on 16 vCPUs (AMD EPYC)."]}}